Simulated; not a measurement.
{"formula": "C13H16N4O2", "space_group": "P-1", "property": "spin–orbit splittings at the band edges", "method": {"name": "r²SCAN with spin–orbit coupling", "program": "dft", "known_error": "In our tests on 11 semiconductors with no atom heavier than tellurium, r²SCAN's split-off energies were typically 5% under the measured ones (in Carrier and Wei, arXiv:cond-mat/0403409), while its gaps are usually too narrow, and its spin splittings have had only one test against measurement (Sakano et al., arXiv:1205.3005)."}, "notes": ["The bands, and so the gap, were made self-consistent with spin–orbit coupling, with no atom moved.", "The crystal has an inversion, which with time reversal keeps every level twofold, so no band's spins are split.", "Coordinates of k are in the reciprocal axes of the conventional cell.", "The remaining notes are on the crystal's structure and ground state.", "In a crystal of molecules, the gap in r²SCAN+rVV10 was typically 35 to 45% narrower than by G₀W₀ in our tests."], "structure": {"cell": {"a": 7.006, "b": 7.089, "c": 12.606, "alpha": 79.77, "beta": 80.28, "gamma": 85.14}, "sites": [["C", "2i", 0.0017, 0.1939, 0.3229], ["C", "2i", 0.0045, 0.6701, 0.3778], ["C", "2i", 0.0164, 0.2104, 0.8137], ["C", "2i", 0.0933, 0.6987, 0.2683], ["C", "2i", 0.1039, 0.2302, 0.2173], ["C", "2i", 0.1669, 0.6095, 0.8423], ["C", "2i", 0.1871, 0.2729, 0.5916], ["C", "2i", 0.1914, 0.7401, 0.6604], ["C", "2i", 0.2128, 0.1552, 0.7811], ["C", "2i", 0.2956, 0.1867, 0.6728], ["C", "2i", 0.2933, 0.6248, 0.2386], ["C", "2i", 0.3101, 0.1597, 0.1896], ["C", "2i", 0.3171, 0.7768, 0.5516], ["H", "2i", 0.0312, 0.1552, 0.9763], ["H", "2i", 0.0689, 0.1143, 0.3897], ["H", "2i", 0.0908, 0.5994, 0.4383], ["H", "2i", 0.1919, 0.758, 0.0575], ["H", "2i", 0.1684, 0.4598, 0.9965], ["H", "2i", 0.2526, 0.2989, 0.5064], ["H", "2i", 0.2401, 0.8668, 0.4912], ["H", "2i", 0.2986, 0.0895, 0.8435], ["H", "2i", 0.3165, 0.0384, 0.1458], ["H", "2i", 0.3669, 0.6417, 0.5227], ["H", "2i", 0.377, 0.1132, 0.2626], ["H", "2i", 0.3856, 0.4473, 0.9046], ["H", "2i", 0.3943, 0.272, 0.1359], ["H", "2i", 0.4478, 0.1455, 0.6507], ["H", "2i", 0.446, 0.8476, 0.5586], ["H", "2i", 0.5094, 0.4632, 0.2887], ["O", "2i", 0.3724, 0.5168, 0.3184], ["O", "2i", 0.3828, 0.6581, 0.1444], ["N", "2i", 0.0204, 0.328, 0.1349], ["N", "2i", 0.0607, 0.8239, 0.0788], ["N", "2i", 0.2523, 0.5128, 0.9246], ["N", "2i", 0.276, 0.6409, 0.7422]], "relaxed_in": "r²SCAN+rVV10", "starting_structure": "a measured one from the Crystallography Open Database"}, "values": {"r²SCAN_gap_without_the_coupling_eV": 2.86, "r²SCAN_gap_with_the_coupling_eV": 2.86, "valence_top_at": "zone-boundary point k = (0.5, 0.5, 0)", "conduction_bottom_at": "zone-boundary point k = (0, 0.5, 0)", "valence_spin_splitting_meV": 0, "valence_spin_splitting_coefficient_α_eV_Å": 0, "conduction_spin_splitting_meV": 0, "conduction_spin_splitting_coefficient_α_eV_Å": 0}, "ground_state": {"method": "r²SCAN+rVV10", "program": "dft", "energy_above_hull_meV_per_atom": 127, "magnetic_order": "none"}, "notes_on_the_results": {"notes": ["Without the coupling, neither edge is a threefold level that lies clear of the other bands, so no split-off energy is given.", "The remaining notes are on the crystal's structure and ground state.", "Its volume ends 9% smaller than in the measured structure from which it began. The calculation leaves out thermal and zero-point expansion."]}, "run_times": {"this_property": ["r²SCAN single point, 2 runs (70 atoms): 9 s (18 k-points) and 22 s (90 k-points) on 16 vCPUs (AMD EPYC).", "r²SCAN single point with band energies, 2 runs (70 atoms, 18 k-points): 15 s (bands at 29 k-points) and 23 s (bands at 104 k-points) on 16 vCPUs (AMD EPYC).", "r²SCAN+SOC single point with band energies (70 atoms, 18 k-points, with a search for the band edges over many further k-points): 31 s on 16 vCPUs (AMD EPYC).", "Together these used 27 vCPU-minutes."]}}